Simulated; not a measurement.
{"material": "amorphous Ta₀.₉Al₀.₁O₂.₄ on Ge", "family": "amorphous insulators on silicon, germanium and other cubic channels", "design": {"channel": "Ge", "host": "Ta", "guest": "Al", "share": 0.1, "nitrogen": 0}, "what": "one cell of amorphous Ta₀.₉Al₀.₁O₂.₄", "formula": "Al3Ta27O72", "method": "Quenched from the melt with the learned potential PET-MAD, which also gave the vibrations, and relaxed with its cell in r²SCAN (our DFT code). The gap with vibrations is from one snapshot, so its difference from the gap at rest is noisy. A gap is at Γ. It passes over one filled level for every 20 anions, and up to as many empty ones that are spread over fewer than ten atoms. The optical permittivity is from r²SCAN in VASP.", "check_against_measurements": {"summary": "This method failed its check, against internal photoemission from one group on 12 channels and photoemission from seven groups on silicon. Between channels, a change in the insulator's conduction edge over the channel's valence edge was 0.68 eV off (root mean square), where 0.5 was allowed and predicting no change gives 0.70. A change of insulator was 0.69 eV off for electrons, against 0.64, and 0.87 for holes, against 0.92. Without silica, both were about twice as far off as predicting no change. Against internal photoemission, the conduction edges of insulators other than silica lay 0.5 eV too low on silicon, on average, and 0.5 eV too high on germanium. Barriers for holes were 0.7 eV too high on average, and Al₂O₃'s and HfO₂'s on silicon 0.9 to 2.3 eV too high. Nine of the alloy channels weren't compared, SiGe among them. The channel's gap, which the barrier for electrons subtracts, is unchecked, as are the density, the permittivity and the bonds.", "properties": {}}, "caveats": ["By our own rule, a cell is partly crystallised if its cations' strongest Bragg peak is over half a perfect crystal's. Glassy ones have 0.15 to 0.4 of it, and some lie between.", "The hybrid's gaps of these glasses can miss those of real films by about 2 eV either way. Silica's is 9.9 eV against a measured 8.9 (Afanas'ev and Stesmans, 2000)."], "quench_ps": 13.8, "partly_crystallised": false, "density_g_cm3": 6.561, "optical_permittivity_zz": 3.594, "gap_ev": {"r2scan": 3.985, "hse06": 5.058, "dielectric_dependent_pbe0": 6.09, "dielectric_dependent_pbe0_with_vibrations": 6.039}, "cations": {"Al": {"anions_around": 4.0, "median_bond_angstrom": 1.761}, "Ta": {"anions_around": 5.444, "median_bond_angstrom": 1.931}}, "largest_force_left_ev_angstrom": 0.063, "structure_from_learned_potential": {"lattice_angstrom": [[11.613, 0.0, 0.0], [0.0, 11.613, 0.0], [0.0, 0.0, 11.613]], "sites_fractional": [["Al", 0.6033, 0.38, 0.8789], ["O", 0.5356, 0.3916, 0.0135], ["Ta", 0.0496, 0.9714, 0.7817], ["O", 0.3027, 0.5261, 0.0616], ["Ta", 0.3082, 0.6151, 0.2185], ["O", 0.9241, 0.5239, 0.4031], ["O", 0.2928, 0.6268, 0.3749], ["Ta", 0.2475, 0.6374, 0.5368], ["O", 0.1175, 0.829, 0.1569], ["O", 0.7939, 0.2321, 0.3341], ["O", 0.5884, 0.8025, 0.5276], ["Ta", 0.2764, 0.8087, 0.7979], ["O", 0.5474, 0.7924, 0.3031], ["O", 0.2278, 0.9483, 0.7016], ["O", 0.7092, 0.6355, 0.4017], ["Ta", 0.044, 0.7064, 0.0791], ["Ta", 0.4198, 0.8964, 0.2793], ["Ta", 0.2183, 0.2738, 0.2319], ["Al", 0.7708, 0.3135, 0.2095], ["Ta", 0.7427, 0.8814, 0.8112], ["O", 0.8651, 0.5066, 0.8589], ["O", 0.1188, 0.3967, 0.2681], ["O", 0.6455, 0.148, 0.5298], ["O", 0.3247, 0.7027, 0.911], ["O", 0.7439, 0.9203, 0.9703], ["O", 0.1503, 0.1222, 0.2343], ["O", 0.2277, 0.0626, 0.5044], ["O", 0.3752, 0.4983, 0.806], ["O", 0.2191, 0.6882, 0.6989], ["Ta", 0.9663, 0.7833, 0.5254], ["O", 0.7358, 0.3887, 0.4802], ["O", 0.3608, 0.7605, 0.1863], ["Ta", 0.784, 0.2235, 0.4936], ["Ta", 0.3507, 0.3383, 0.7728], ["O", 0.1994, 0.4844, 0.5323], ["O", 0.9514, 0.9843, 0.1766], ["O", 0.8989, 0.3935, 0.1921], ["Ta", 0.6, 0.1204, 0.1175], ["Ta", 0.1039, 0.9682, 0.253], ["O", 0.8493, 0.2689, 0.6427], ["Ta", 0.822, 0.9076, 0.1142], ["O", 0.0944, 0.0753, 0.9039], ["O", 0.7113, 0.946, 0.6543], ["Ta", 0.9919, 0.5009, 0.2577], ["O", 0.4775, 0.998, 0.1784], ["O", 0.1215, 0.8433, 0.8561], ["O", 0.5886, 0.9649, 0.8306], ["O", 0.6332, 0.7442, 0.7696], ["O", 0.4108, 0.6142, 0.5802], ["Ta", 0.7871, 0.5355, 0.5062], ["O", 0.3471, 0.3125, 0.1513], ["O", 0.2634, 0.9361, 0.2915], ["O", 0.0531, 0.9642, 0.4029], ["O", 0.7635, 0.7893, 0.2071], ["O", 0.686, 0.9531, 0.409], ["Ta", 0.2569, 0.5517, 0.9169], ["O", 0.0121, 0.9038, 0.6227], ["O", 0.2994, 0.1946, 0.8496], ["O", 0.1083, 0.6185, 0.955], ["Ta", 0.3258, 0.9548, 0.566], ["Ta", 0.8645, 0.3559, 0.7823], ["O", 0.722, 0.2236, 0.0963], ["O", 0.2882, 0.8138, 0.507], ["O", 0.6591, 0.5905, 0.6175], ["O", 0.8333, 0.4808, 0.6622], ["O", 0.9323, 0.6205, 0.1616], ["O", 0.2857, 0.2887, 0.3765], ["O", 0.656, 0.4112, 0.2255], ["Ta", 0.0603, 0.0999, 0.5251], ["O", 0.5305, 0.2215, 0.22], ["Ta", 0.4612, 0.0527, 0.8364], ["Al", 0.2205, 0.3362, 0.5044], ["O", 0.3597, 0.9451, 0.884], ["Ta", 0.509, 0.3833, 0.1689], ["O", 0.6398, 0.5216, 0.838], ["Ta", 0.7606, 0.6014, 0.7695], ["O", 0.8913, 0.9645, 0.8057], ["O", 0.0928, 0.6969, 0.4841], ["O", 0.505, 0.2971, 0.7925], ["Ta", 0.6999, 0.7921, 0.3572], ["O", 0.8658, 0.8152, 0.4071], ["O", 0.4163, 0.8133, 0.6989], ["Ta", 0.5326, 0.7055, 0.6384], ["O", 0.4386, 0.5161, 0.2342], ["O", 0.204, 0.3906, 0.8625], ["O", 0.7069, 0.0104, 0.1729], ["O", 0.7347, 0.3059, 0.8558], ["O", 0.8993, 0.1066, 0.4954], ["O", 0.9967, 0.29, 0.8511], ["O", 0.1399, 0.2648, 0.0625], ["Ta", 0.6036, 0.99, 0.5413], ["O", 0.4538, 0.9675, 0.4406], ["O", 0.5194, 0.1258, 0.9737], ["Ta", 0.1388, 0.2329, 0.9122], ["O", 0.4598, 0.037, 0.6549], ["O", 0.1377, 0.6044, 0.1986], ["O", 0.0662, 0.1104, 0.6844], ["O", 0.3082, 0.3061, 0.6253], ["O", 0.831, 0.7427, 0.8244], ["O", 0.9277, 0.8037, 0.0304], ["O", 0.0914, 0.2525, 0.4952], ["O", 0.8694, 0.6782, 0.5977]]}, "structure_after_r2scan": {"lattice_angstrom": [[11.51, -0.07, -0.059], [-0.07, 11.417, -0.593], [-0.059, -0.593, 11.816]], "sites_fractional": [["Al", 0.6043, 0.376, 0.8766], ["O", 0.5567, 0.3882, 0.0168], ["Ta", 0.0429, 0.979, 0.7745], ["O", 0.3154, 0.527, 0.0482], ["Ta", 0.3139, 0.6014, 0.2141], ["O", 0.922, 0.5163, 0.3979], ["O", 0.298, 0.5936, 0.3676], ["Ta", 0.2489, 0.6309, 0.5247], ["O", 0.1123, 0.8192, 0.1564], ["O", 0.8064, 0.23, 0.3379], ["O", 0.5632, 0.8132, 0.5431], ["Ta", 0.2629, 0.8153, 0.797], ["O", 0.5425, 0.7888, 0.3087], ["O", 0.2208, 0.9486, 0.7022], ["O", 0.7084, 0.6357, 0.4043], ["Ta", 0.0334, 0.6864, 0.0823], ["Ta", 0.4167, 0.8983, 0.2924], ["Ta", 0.2264, 0.271, 0.2282], ["Al", 0.7839, 0.2995, 0.2142], ["Ta", 0.7349, 0.8973, 0.8144], ["O", 0.8476, 0.5259, 0.8719], ["O", 0.1276, 0.3922, 0.2812], ["O", 0.6507, 0.1522, 0.5311], ["O", 0.311, 0.7094, 0.9027], ["O", 0.7472, 0.9337, 0.977], ["O", 0.151, 0.1171, 0.2107], ["O", 0.227, 0.0538, 0.5201], ["O", 0.3825, 0.4904, 0.8049], ["O", 0.2116, 0.6943, 0.6828], ["Ta", 0.9788, 0.7962, 0.4898], ["O", 0.7395, 0.3951, 0.4896], ["O", 0.348, 0.7543, 0.201], ["Ta", 0.7891, 0.2292, 0.494], ["Ta", 0.3513, 0.3283, 0.7661], ["O", 0.1982, 0.4772, 0.5298], ["O", 0.945, 0.978, 0.1805], ["O", 0.9146, 0.3705, 0.1834], ["Ta", 0.5957, 0.1075, 0.1326], ["Ta", 0.1027, 0.9677, 0.2494], ["O", 0.8637, 0.2894, 0.6387], ["Ta", 0.8131, 0.8988, 0.1163], ["O", 0.0866, 0.0825, 0.9074], ["O", 0.7069, 0.9555, 0.6644], ["Ta", 0.9973, 0.4916, 0.2578], ["O", 0.4725, 0.9908, 0.1905], ["O", 0.1048, 0.8488, 0.8437], ["O", 0.5871, 0.9852, 0.8408], ["O", 0.6174, 0.753, 0.7845], ["O", 0.4089, 0.6076, 0.5781], ["Ta", 0.7936, 0.5492, 0.5091], ["O", 0.3582, 0.3302, 0.1652], ["O", 0.2598, 0.9441, 0.2977], ["O", 0.0511, 0.9624, 0.3983], ["O", 0.7444, 0.7703, 0.1851], ["O", 0.6957, 0.9327, 0.4255], ["Ta", 0.2599, 0.5526, 0.9116], ["O", 0.0103, 0.922, 0.6073], ["O", 0.2948, 0.1916, 0.8435], ["O", 0.1045, 0.6027, 0.9531], ["Ta", 0.3292, 0.9511, 0.576], ["Ta", 0.8679, 0.3746, 0.7853], ["O", 0.7258, 0.1994, 0.1041], ["O", 0.3022, 0.8063, 0.4973], ["O", 0.6642, 0.6076, 0.6187], ["O", 0.8415, 0.5101, 0.6699], ["O", 0.9284, 0.6056, 0.1688], ["O", 0.2878, 0.2705, 0.373], ["O", 0.6768, 0.409, 0.2305], ["Ta", 0.0592, 0.0962, 0.5371], ["O", 0.5369, 0.2261, 0.2301], ["Ta", 0.4535, 0.0703, 0.8507], ["Al", 0.2253, 0.3263, 0.5012], ["O", 0.3506, 0.9574, 0.8853], ["Ta", 0.5286, 0.3876, 0.1688], ["O", 0.6213, 0.5161, 0.8286], ["Ta", 0.7428, 0.6088, 0.7778], ["O", 0.885, 0.9787, 0.8039], ["O", 0.1019, 0.6961, 0.4585], ["O", 0.5013, 0.2713, 0.8044], ["Ta", 0.7025, 0.7799, 0.3394], ["O", 0.8775, 0.801, 0.3679], ["O", 0.4044, 0.8198, 0.7035], ["Ta", 0.5238, 0.7129, 0.6439], ["O", 0.4673, 0.5351, 0.2195], ["O", 0.2036, 0.3882, 0.8449], ["O", 0.6997, 0.9975, 0.1943], ["O", 0.7383, 0.3093, 0.8421], ["O", 0.8976, 0.1049, 0.5007], ["O", 0.9909, 0.3103, 0.8649], ["O", 0.1548, 0.2812, 0.057], ["Ta", 0.6055, 0.9933, 0.5494], ["O", 0.4543, 0.9781, 0.4475], ["O", 0.5008, 0.128, 0.0002], ["Ta", 0.1338, 0.2403, 0.9084], ["O", 0.4631, 0.0376, 0.6642], ["O", 0.1396, 0.587, 0.1897], ["O", 0.0687, 0.1262, 0.6976], ["O", 0.3169, 0.2975, 0.6161], ["O", 0.8242, 0.7565, 0.8124], ["O", 0.9169, 0.7798, 0.0337], ["O", 0.0944, 0.2449, 0.5009], ["O", 0.8863, 0.6986, 0.5653]]}, "run_times": ["r²SCAN and HSE06 on the channel's crystal in our DFT code (8 atoms): 44 s on 16 vCPUs (Intel Xeon).", "melt, quench and vibrations of the glass with PET-MAD, 6 runs (102 atoms): 797 to 1,451 s each on 4 vCPUs (AMD EPYC, Intel Xeon).", "r²SCAN relaxation of the glass in our DFT code, 6 runs (102 atoms): 92 to 294 s each on 16 vCPUs (AMD EPYC).", "levels of the glass in our DFT code, once with HSE06 and twice with dielectric-dependent PBE0, 6 runs (102 atoms): 207 to 438 s each on 16 vCPUs (AMD EPYC, Intel Xeon).", "melt and quench of the insulator on the channel with PET-MAD, 10 runs (226 atoms): 741 to 2,084 s each on 16 vCPUs (AMD EPYC, Intel Xeon).", "r²SCAN relaxation of the stack in our DFT code, 10 runs (226 atoms): 244 to 686 s each on 16 vCPUs (AMD EPYC, Intel Xeon)."]}